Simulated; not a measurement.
{"formula": "Ti2GeC", "space_group": "P6_3/mmc", "property": "the elastic constants, and the bulk, shear and Young's moduli", "method": {"name": "small strains, starting from the crystal as relaxed in revPBE", "program": "our DFT code", "run_in": "revPBE", "as_run": ["Our DFT code strained the relaxed crystal, in revPBE."], "in_general": "The cell is strained slightly along each independent direction, its atoms are relaxed, and the elastic constants are read from the stresses, in the ground state's own method and magnetic order. The moduli are Hill's means for a dense polycrystal at 0 K. They say how a perfect crystal gives at first, and nothing of when it yields or breaks. Our DFT code, VASP or ABINIT gives the forces and stresses, and our own scripts fit the constants to them. Outside our DFT code they also relax the atoms, and they correct VASP's stress for its cutoff."}, "notes": ["Our DFT code strained the relaxed crystal, in revPBE."], "structure": {"cell": {"a": 3.103, "c": 13.093}, "sites": [["Ti", "4f", "1/3", "2/3", 0.5885], ["Ge", "2c", "1/3", "2/3", 0.25], ["C", "2a", 0, 0, 0]], "relaxed_in": "revPBE", "starting_structure": "a calculated one from the Materials Project"}, "values": {"bulk_modulus_in_GPa": 148, "shear_modulus_in_GPa": 103, "Young's_modulus_in_GPa": 250}, "notes_on_the_results": {"notes": ["Elastic constants in GPa (atoms relaxed under strains of about 2%, x along a and y in the plane of a and b): C₁₁ = 276, C₁₂ = 72.6, C₁₃ = 89.6, C₃₃ = 277, C₄₄ = 111.", "A polycrystal, by Hill's mean: bulk modulus 148 GPa, shear modulus 103 GPa, Young's modulus 250 GPa, Poisson's ratio 0.22."]}, "run_times": {"this_calculation": ["Our DFT code, revPBE relaxation in a fixed cell for the elastic constants, 4 runs (8 atoms, 2,904 k-points): from 15 s (3 steps) to 87 s (5 steps) on 16 vCPUs, summing to 2.5 min."]}}